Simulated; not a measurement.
{"formula": "MoFe3Pt4", "space_group": "Pmma", "property": "magnetic ground state among collinear orders", "method": {"name": "r²SCAN", "program": "dft", "known_error": "On metals of V to Ni other than oxides and halides in our tests, it told rightly whether a magnet has a net moment or is an antiferromagnet in 82 of 96, made strong magnets' net moments 14% too large on average, and gave moments to 13 of 22 that have no magnetic order. Its competing phases and elements may have used any of our builds. Put on one zero, their energies agreed within 0.13 meV per atom in nine of ten, but about one magnetic run in fifty ended in another state."}, "notes": ["The moments are spins alone, and a site's is that within a sphere whose radius is about 0.4 of its atom's shortest bond.", "A label such as Fe1 counts that element's sites, in the structure's order.", "The values with spin–orbit coupling rest on a further run, with no atom moved and the spins started along c. All the others leave it out.", "Moments that are too large can reverse the polarisation's sign, as they do in iron.", "r²SCAN puts the magnetic metals Cr, Fe and Co too low in energy beside many of their compounds, so one that has been made can seem unstable, most of all where that element is among its competing phases.", "In our tests r²SCAN made most magnetic metals' net moments too large, a few by over half. A weak moment can be several times too large, and even a large one may not be real."], "caution": "Some of these results are doubtful; see the notes after them.", "structure": {"cell": {"a": 8.924, "b": 5.422, "c": 4.716}, "sites": [["Mo", "2a", 0, 0, 0], ["Fe", "2b", 0, 0.5, 0], ["Fe", "2e", 0.25, 0, 0.3359], ["Fe", "2f", 0.25, 0.5, 0.3424], ["Pt", "4h", 0, 0.2522, 0.5], ["Pt", "4k", 0.25, 0.2522, 0.85]], "relaxed_in": "r²SCAN", "starting_structure": "a calculated one from the Alexandria database"}, "values": {"magnetic_order": "ferrimagnetic", "kind_of_order_is_decided_in_this_method": true, "net_moment_μB_per_formula_unit": 9.48, "magnetisation_T": 0.97, "site_moments_μB": {"Mo": -0.7, "Fe1": 3.12, "Fe2": 3.23, "Fe3": 3.38, "Pt1": 0.23, "Pt2": 0.24}, "spin_polarisation_at_fermi_level_percent": -30, "with_spin_orbit": {"sizes_of_spin_moments_μB": {"Mo": 0.68, "Fe": {"from": 3.1, "to": 3.37}, "Pt": 0.23}, "net_spin_moment_μB_per_formula_unit": 9.48}, "without_it_on_the_same_k_points": {"sizes_of_spin_moments_μB": {"Mo": 0.71, "Fe": {"from": 3.11, "to": 3.38}, "Pt": 0.24}, "net_spin_moment_μB_per_formula_unit": 9.5}, "list_of_orders": [{"order": "parallel spins on Fe1, Fe2 and Fe3 with Mo opposed", "energy_meV_per_magnetic_atom": 0}, {"order": "spins opposed in none of the Fe2–Fe3 pairs at 2.71 Å, none of the Fe1–Fe3 pairs at 2.75 Å, all at 3.82 Å and all of the Fe2–Fe2 pairs at 4.72 Å", "energy_meV_per_magnetic_atom": 26}, {"order": "spins opposed in all of the Fe2–Fe3 pairs at 2.71 Å, all of the Fe1–Fe3 pairs at 2.75 Å, all at 3.82 Å and none of the Fe2–Fe2 pairs at 4.72 Å", "energy_meV_per_magnetic_atom": 56}]}, "ground_state": {"method": "r²SCAN", "program": "dft", "energy_above_hull_meV_per_atom": 48}, "notes_on_the_results": {"notes": ["By their coarse meshes of k-points, the list's energies can be several meV off.", "The polarisation is averaged over about 0.1 eV, and is negative since it favours the minority spin.", "This is the lowest state found from 26 collinear starts. The list's distances and energies, per Fe, are from rougher runs with fewer k-points, on the structure relaxed from parallel spins. With the two compared states relaxed and with the full k-points, the best other state whose large spins aren't parallel lies 23 meV per Fe higher. The list leaves out further states, from +58 up."]}}